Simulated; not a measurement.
{"formula": "Hf3Co2Zn", "space_group": "P4/mmm", "property": "relaxed structure and formation energy", "method": {"name": "r²SCAN", "program": "dft", "known_error": "On magnetic metals in our tests, it missed measured formation enthalpies by 0.08 eV per atom and volumes by 2% on average. Its competing phases and elements may have used any of our builds. Put on one zero, their energies agreed within 0.13 meV per atom in nine of ten, but about one magnetic run in fifty ended in another state."}, "notes": ["A learned potential took the relaxation's first steps, and DFT finished it. No distortion of lower symmetry was looked for, except any that an order of spins or orbitals brings, so the crystal may be unstable against one.", "The values with spin–orbit coupling rest on a further run, with no atom moved and the spins started along c. All the others leave it out.", "The hull is built from a list of measured and predicted phases of these elements, in the same method. Most of those were relaxed by a learned potential and then loosely by DFT, which in a few left the potential's cell as it was.", "In our tests the cohesive energies of 22 transition metals missed by 0.4 eV per atom on average, and a compound carries its elements' errors in proportion.", "The states at the Fermi level are averaged over about 0.1 eV.", "A label such as Hf1 counts that element's sites, in the structure's order.", "The formation energy is relative to hcp Hf, ferromagnetic fcc Co (lower in r²SCAN than its usual form) and hcp Zn.", "Our list of phases has no other structure of this formula, so none was compared.", "r²SCAN puts the magnetic metals Cr, Fe and Co too low in energy beside many of their compounds, so one that has been made can seem unstable, most of all where that element is among its competing phases. In our tests, the formation energies of CoSb, Co₂P, Zr₂Co, HfCo₂, FeGe, FeSi and Cr₃Si lay about 0.1 to 0.2 eV per atom above measured ones, but those of Pt's alloys with Cr or Fe (CrPt₃, FePt, FePt₃ and Fe₃Pt) lay about as far below.", "r²SCAN can give a metal moments that are too large, or that the real one lacks, and can choose the wrong order."], "structure": {"cell": {"a": 3.183, "c": 9.786}, "sites": [["Hf", "1a", 0, 0, 0], ["Hf", "2g", 0, 0, 0.3233], ["Co", "2h", 0.5, 0.5, 0.1644], ["Zn", "1d", 0.5, 0.5, 0.5]], "relaxed_in": "r²SCAN", "before_relaxation": {"source": "a calculated one from the Alexandria database", "space_group": "P4/mmm", "cell": {"a": 3.21, "c": 9.559}, "sites": [["Hf", "1a", 0, 0, 0], ["Hf", "2g", 0, 0, 0.3192], ["Co", "2h", 0.5, 0.5, 0.1618], ["Zn", "1d", 0.5, 0.5, 0.5]]}}, "values": {"formation_energy_eV_per_atom": -0.342, "energy_above_hull_meV_per_atom": 15, "cohesive_energy_eV_per_atom": 5.34, "band_gap_eV": 0.0, "states_at_fermi_level_per_eV_per_atom": 0.35, "unenhanced_sommerfeld_coefficient_mJ_per_K2_per_mol_of_atoms": 0.83, "density_g_per_cm3": 12.03, "volume_Å3_per_atom": 16.53, "magnetic_order": "antiferromagnetic", "kind_of_order_is_decided_in_this_method": true, "net_moment_μB_per_formula_unit": 0.0, "formation_energy_with_spin_orbit_eV_per_atom": -0.348, "band_gap_with_spin_orbit_eV": 0.0, "states_at_fermi_level_with_spin_orbit_per_eV_per_atom": 0.35, "dimensions_of_bonding": 3, "is_polar": false, "nearest_neighbours_Å": {"Hf–Co": 2.74, "Hf–Zn": 2.84}, "neighbours": {"Hf1": "8 Co at 2.77 Å and 6 Hf (2 at 3.16 and 4 at 3.18 Å)", "Hf2": "4 Co at 2.74 Å, 4 Zn at 2.84 Å and 6 Hf (1 at 3.16, 4 at 3.18 and 1 at 3.46 Å)", "Co": "8 Hf (4 at 2.74 and 4 at 2.77 Å), 5 Co (4 at 3.18 and 1 at 3.22 Å) and 1 Zn at 3.28 Å", "Zn": "8 Hf at 2.84 Å, 4 Zn at 3.18 Å and 2 Co at 3.28 Å"}, "lowest_mixture_of_other_formulas": [{"formula": "HfCo", "space_group": "Pm-3m", "share_of_atoms": 0.667, "formation_energy_eV_per_atom": -0.412, "structure_is_from": "the Materials Project"}, {"formula": "Hf6Zn7", "space_group": "R-3m", "share_of_atoms": 0.271, "formation_energy_eV_per_atom": -0.256, "structure_is_from": "OQMD"}, {"formula": "Hf2Zn", "space_group": "I4/mmm", "share_of_atoms": 0.062, "formation_energy_eV_per_atom": -0.202, "structure_is_from": "the Materials Project"}], "energy_above_that_mixture_meV_per_atom": 15}, "run_times": {"relaxation_and_ground_state": ["The learned potential PET-OMat, first guess at the structure, which DFT may not use (6 atoms): 12 s on 4 vCPUs (AMD EPYC).", "r²SCAN single point, 15 runs: from 9 s (6 atoms, 100 k-points, spin-polarised) to 44 s (12 atoms, 242 k-points, spin-polarised, light settings) on 4 vCPUs (AMD EPYC), summing to 6.8 min.", "r²SCAN single point, 7 runs (spin-polarised): from 14 s (12 atoms, 216 k-points, light settings) to 68 s (24 atoms, 216 k-points) on 16 vCPUs (AMD EPYC), summing to 3.3 min.", "r²SCAN relaxation, 3 runs (spin-polarised): from 14 s (6 atoms, 384 k-points, 5 steps) to 92 s (24 atoms, 96 k-points, 5 steps) on 16 vCPUs (AMD EPYC), summing to 2.2 min.", "r²SCAN single point with band energies (12 atoms, 484 k-points, bands at 126 k-points, spin-polarised): 32 s on 16 vCPUs (AMD EPYC).", "r²SCAN single point with density of states (12 atoms, 98 k-points, 784-point k-mesh for the density of states, spin-polarised): 18 s on 16 vCPUs (AMD EPYC).", "r²SCAN+SOC single point with density of states (12 atoms, 98 k-points, 784-point k-mesh for the density of states): 87 s on 16 vCPUs (AMD EPYC).", "Together these used 2.5 vCPU-hours."]}}